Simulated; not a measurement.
{"formula": "CsK2Ag2Cl7", "space_group": "I4/mmm", "property": "Bader charges", "method": {"name": "r²SCAN+rVV10, with Bader's analysis of the density", "program": "our DFT code", "known_error": "In our tests on over 100 crystals, our DFT code's and VASP's mean charges of an element differed by 0.01 e in the median, and by about 0.3 e at most, in perchlorates, where our DFT code's match a calculation with all the electrons."}, "notes": ["Sites are numbered by element in the order of the structure's list, and are given only where an element's atoms differ by 0.05 e or more.", "A Bader charge is not an oxidation state: in a salt it's usually smaller, and in an alloy it also counts how the atoms share the space.", "Our own script averages the atoms' charges, and gives any maximum of the density on a bond between two like atoms of a non-metal or metalloid to those atoms.", "Electrons between the atoms, as in an electride, count as an atom's unless the density has a maximum there."], "caution": "The crystal's structure or ground state is in some doubt; see the notes after the results.", "structure": {"cell": {"a": 5.063, "c": 25.512}, "sites": [["Cs", "2a", 0, 0, 0], ["K", "4e", 0, 0, 0.1807], ["Ag", "4e", 0, 0, 0.4001], ["Cl", "2b", 0, 0, 0.5], ["Cl", "4e", 0, 0, 0.3006], ["Cl", "8g", 0, 0.5, 0.099]], "relaxed_in": "r²SCAN+rVV10", "starting_structure": "a calculated one from the Alexandria database"}, "values": {"mean_charges_e": {"Cs": 0.87, "K": 0.88, "Ag": 0.83, "Cl": -0.61}, "charges_of_unlike_sites_e": {"Cl1": -0.55, "Cl2": -0.69, "Cl3": -0.59}, "mean_basin_volumes_Å3": {"Cs": 33.9, "K": 22.5, "Ag": 15.4, "Cl": 30.2}}, "ground_state": {"method": "r²SCAN+rVV10", "program": "our DFT code", "energy_above_hull_meV_per_atom": 11, "magnetic_order": "none"}, "notes_on_the_results": {"notes": ["The remaining notes are on the crystal's structure and ground state.", "By the formula's charges, there are holes on its Ag or its anions, which r²SCAN+rVV10 may spread too far. So the real crystal may have moments or a gap, as most other salts with such holes do in our calculations."]}, "run_times": {"this_property": ["Our DFT code, r²SCAN+rVV10 single point with Bader charges (12 atoms, 288 k-points): 12 s on 16 vCPUs (Intel Xeon)."]}}